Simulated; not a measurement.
{"formula": "Ir2Si3", "space_group": "P6_3/mmc", "property": "Bader charges", "method": {"name": "r²SCAN, with Bader's analysis of the density", "program": "our DFT code", "known_error": "In our tests on over 100 crystals, our DFT code's and VASP's mean charges of an element differed by 0.01 e in the median, and by about 0.3 e at most, in perchlorates, where our DFT code's match a calculation with all the electrons."}, "notes": ["Sites are numbered by element in the order of the structure's list, and are given only where an element's atoms differ by 0.05 e or more.", "A Bader charge is not an oxidation state: in a salt it's usually smaller, and in an alloy it also counts how the atoms share the space.", "Our own script averages the atoms' charges, and gives any maximum of the density on a bond between two like atoms of a non-metal or metalloid to those atoms.", "Electrons between the atoms, as in an electride, count as an atom's unless the density has a maximum there.", "The values leave out spin–orbit coupling."], "structure": {"cell": {"a": 3.779, "c": 12.289}, "sites": [["Ir", "4f", "1/3", "2/3", 0.1385], ["Si", "2b", 0, 0, 0.25], ["Si", "4f", "1/3", "2/3", 0.5591]], "relaxed_in": "r²SCAN", "starting_structure": "a calculated one from the Alexandria database"}, "values": {"mean_charges_e": {"Ir": -1.92, "Si": 1.28}, "charges_of_unlike_sites_e": {"Si1": 0.7, "Si2": 1.57}, "mean_basin_volumes_Å3": {"Ir": 22.6, "Si": 10.3}}, "ground_state": {"method": "r²SCAN", "program": "our DFT code", "energy_above_hull_meV_per_atom": 111, "magnetic_order": "none"}, "run_times": {"this_property": ["Our DFT code, r²SCAN single point with Bader charges (10 atoms, 676 k-points): 19 s on 4 vCPUs (AMD EPYC)."]}}